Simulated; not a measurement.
{"formula": "Eu3P3N7", "space_group": "P2/c", "property": "band gap", "method": {"name": "HSE06, without phonons or spin–orbit coupling", "program": "our DFT code", "known_error": "In our tests on three rock-salt chalcogenides of divalent europium, HSE06's gap was 1 to 1.5 eV narrower than the measured one, and we have no test on its other compounds."}, "notes": ["The least direct gap is taken within one spin.", "With divalent europium this gap depends on the code: VASP's is usually about 0.3 eV narrower than our DFT code's.", "HSE06's band edges were sought on its k-mesh, at points where the ground state's bands lie at or near their edges, and where its own levels pointed to a narrower gap. So a place that symmetry doesn't fix is usually taken from those bands, and is only rough.", "HSE06 with spin–orbit coupling isn't set up here for magnets.", "Coordinates of k are in the reciprocal axes of the conventional cell.", "The remaining notes are on the crystal's structure and ground state.", "r²SCAN can make the volume of a compound of divalent Eu 5% too small.", "r²SCAN puts europium's filled 4f states too high, so the real gap may be much wider than r²SCAN's.", "r²SCAN can choose the wrong magnetic order, or give one to a crystal that really has none."], "structure": {"cell": {"a": 6.849, "b": 7.361, "c": 7.057, "beta": 104.78}, "sites": [["Eu", "2e", 0, 0.0421, 0.25], ["Eu", "4g", 0.234, 0.3981, 0.9477], ["P", "2f", 0.5, 0.1342, 0.25], ["P", "4g", 0.3249, 0.207, 0.5756], ["N", "2f", 0.5, 0.6991, 0.25], ["N", "4g", 0.1071, 0.2831, 0.5715], ["N", "4g", 0.3263, 0.016, 0.098], ["N", "4g", 0.3802, 0.2702, 0.3662]], "relaxed_in": "r²SCAN", "starting_structure": "a guess, made by putting other elements into another crystal's structure, and relaxing or resizing it with learned potentials"}, "values": {"band_gap_eV": 2.25, "gap_type": "indirect", "valence_top_at": "near k = (0.03, 0.5, −0.48)", "conduction_bottom_at": "zone-boundary point k = (0.5, 0.5, 0)", "least_direct_gap_eV": 2.36, "least_direct_gap_at": "zone-boundary point k = (0.5, 0.5, 0)", "band_gap_with_spin_orbit_eV": null}, "ground_state": {"method": "r²SCAN", "program": "our DFT code", "energy_above_hull_meV_per_atom": 0, "band_gap_eV": 0.52, "magnetic_order": "ferromagnetic"}, "notes_on_the_results": {"notes": ["Both edges belong to the majority spin."]}, "run_times": {"this_property": ["Our DFT code, HSE06 single point with band energies (26 atoms, 3×3×3 k-mesh, bands at 12 k-points, spin-polarised): 4.2 min on 16 vCPUs (Intel Xeon)."]}}